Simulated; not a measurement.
{"formula": "Cu2ZnSiS4", "space_group": "I-42m", "property": "point defect", "of": {"defect": "P on Si's site"}, "method": {"name": "HSE06 supercell at one k-point, with the atoms held where r²SCAN left them after a search in PBEsol, and corrected for its size", "program": "VASP 6.6.1, with our DFT code for the band gap and the permittivities, and pydefect 0.10.1 for the correction"}, "notes": ["Charges from +1 to −3 were calculated, in a supercell of 48 atoms whose images lie 9.8 Å apart. There, at one mean-value k-point, away from Γ, VASP relaxed 19 defect structures with PBEsol, and then, with r²SCAN, the best at each charge that the defect held. A relaxation stops, often at its first step in the second functional, once it is predicted to gain under 4 meV more in the first or 8 meV in the second, and that gain is counted. One that runs out of steps may have up to 50 meV left. The size correction (after Kumagai and Oba) uses a static permittivity of 8.4 to 9.4 by axis.", "Only the nearest neighbours are listed, so longer bonds may be left out.", "The remaining notes are on the crystal's structure and ground state.", "r²SCAN puts Cu's and Ag's filled d levels too high, so such a compound's gap is typically 0.6 to 1.1 eV too narrow, and can close."], "caution": "Some of these results are doubtful; see the notes after them.", "values": {"host_band_gap_eV": 2.54, "stable_charges": [1, 0, -1], "transition_levels": [{"charges": "+1/0", "above_valence_band_eV": 1.7, "below_conduction_band_eV": 0.84}, {"charges": "0/-1", "above_valence_band_eV": 1.88, "below_conduction_band_eV": 0.66}]}, "structure": {"cell": {"a": 5.225, "c": 10.486}, "sites": [["Cu", "4d", 0, 0.5, 0.25], ["Zn", "2a", 0, 0, 0], ["Si", "2b", 0, 0, 0.5], ["S", "8i", 0.2333, 0.2333, 0.3772]], "relaxed_in": "r²SCAN", "starting_structure": "a calculated one from the Alexandria database"}, "ground_state": {"method": "r²SCAN", "program": "our DFT code", "energy_above_hull_meV_per_atom": 0, "magnetic_order": "none"}, "notes_on_the_results": {"notes": ["VASP then ran HSE06 on four of the defect's structures and on the perfect cell, with the atoms held. Those are the states that were stable in r²SCAN or might become so, and the hybrid hasn't tested any other charge. The valence-band top is the perfect cell's highest level, moved by r²SCAN's step from its k-point to the true top, and the gap of 2.5 eV is HSE06's by our DFT code.", "As the Fermi level rises through the gap, the defect's charge goes from +1 to 0, then −1. (+1/0) lies 1.70 eV above the valence-band top and 0.84 eV below the conduction-band bottom. (0/−1) lies 1.88 eV above the valence-band top and 0.66 eV below the conduction-band bottom.", "Counting from the valence-band top, the study from r²SCAN's energies, in the same gap, has (+1/0) at 1.54 eV; (0/−1) at 1.80 eV.", "At a charge of +1, it has 4 S at 2.11 Å, where Si had 4 S at 2.15 Å. At a charge of 0, with one unpaired electron and 78% of the atoms' spin on one P and four S, it has 4 S at 2.23 Å, where Si had 4 S at 2.15 Å. At a charge of −1, it has 4 S at 2.32 to 2.38 Å, where Si had 4 S at 2.15 Å.", "The charge 0 is stable by only 0.09 eV, which is within this method's error, so it may not be stable at all. HSE06 often makes so wide a gap too narrow, by a few tenths of an eV or, in the widest, by over 2 eV, so levels may lie further from one edge or both than is given, and one just inside the true gap may be missed.", "Another form of this crystal is 4 meV per atom lower, so this one may be unstable to a distortion that this supercell can't hold."], "on_the_method": {"known_error": "Twenty donors' levels were 0.13 eV from measured ones on average, but the eight deeper than 0.1 eV were 0.3 off and the worst 1.2."}}, "run_times": {"this_property": ["Our DFT code, r²SCAN single point (8 atoms, 75 k-points): 6 s on 4 vCPUs (AMD EPYC).", "Our DFT code, HSE06 single point with band energies (8 atoms, 75 k-points, bands at 3 k-points): 46 s on 16 vCPUs (AMD EPYC).", "Our DFT code, r²SCAN single point with band energies (8 atoms, 147 k-points, bands at 4 k-points): 6 s on 4 vCPUs (AMD EPYC).", "Our DFT code, r²SCAN DFPT Γ-point phonons, permittivity and Born charges with their ground state (8 atoms, 5×5×5 k-mesh, further k-points of its own for the field's response): 24 s on 16 vCPUs (AMD EPYC).", "pydefect, finite-size charge corrections, 23 runs: 2 to 3 s each on 4 vCPUs, summing to 49 s.", "Its runs, timed or not, include those on the perfect crystal, and the semilocal search for the defect's structures."]}}